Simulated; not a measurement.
{"formula": "Na2Sc2TcO6", "space_group": "C2/m", "property": "orbital make-up of the electronic states", "method": {"name": "r²SCAN, with Löwdin's projections of the states", "program": "our DFT code", "known_error": "In our tests on 61 crystals, our DFT code and VASP agreed within 0.05 eV on a centre and 1 point on a share nine times in ten, but another choice of orbitals often changes a share by 10 to 60% of itself, and typically moves a centre by 0.1 eV, or by 0.3 for an early metal's d and 0.7 for a metal's p."}, "notes": ["Our DFT code projects the states on free atoms' orbitals, made orthogonal by Löwdin's method, and our own script averages over energy, so counts and shares are approximate.", "A shell's centre is the mean energy of the middle 80% of its filled states, over all its element's atoms, and its marks are the means around their 10% and 90% points. Its count includes its share of the bonds, so a formally empty shell has one too.", "What a shell has below the lowest energy that is counted, as in the 2s bands of N, O and F, is left out, so its count can be short.", "Energies are from the valence-band top, and states are counted down to −12 eV. A shell may have gaps between its marks, so its centre is a mean and needn't be a level. Weight in a distant band can pull a mark far out, and the centre too.", "The shares of the highest filled and the lowest empty state are means over any states that are degenerate with them. Those within 0.3 eV can differ, since a flatter band nearby can outweigh that state.", "The rest of the states lies in shells that aren't named, such as most elements' outer s, or in no orbital, as between the atoms. Most metals' empty p shells aren't projected on, so their neighbours' counts and shares take in part of that weight.", "The d shell of Sc is wide enough to take in part of the neighbours' states, so its weight in the filled states can be too high.", "The remaining notes are on the crystal's structure and ground state.", "r²SCAN can choose the wrong magnetic order, or give one to a crystal that really has none."], "caution": "The crystal's structure or ground state is in some doubt; see the notes after the results.", "structure": {"cell": {"a": 5.413, "b": 9.305, "c": 5.752, "beta": 107.73}, "sites": [["Na", "4g", 0, 0.1654, 0], ["Sc", "4h", 0, 0.3353, 0.5], ["Tc", "2c", 0, 0, 0.5], ["O", "4i", 0.2542, 0, 0.3046], ["O", "8j", 0.2212, 0.165, 0.6945]], "relaxed_in": "r²SCAN", "starting_structure": "a calculated one from the Alexandria database"}, "values": {"filled_shells": {"Sc 3d": {"electrons_per_atom": 1.2, "centre_eV": -3.79, "lower_mark_eV": -5.2, "upper_mark_eV": -2.4}, "Tc 4d": {"electrons_per_atom": 4.8, "centre_eV": -3.22, "lower_mark_eV": -5.5, "upper_mark_eV": -0.1}, "O 2p": {"electrons_per_atom": 5.0, "centre_eV": -3.33, "lower_mark_eV": -5.1, "upper_mark_eV": -1.8}}, "shares_within_0.3_eV_of_the_valence_band_top_percent": {"Tc 4d": 56, "O 2p": 39, "Sc 3d": 3, "the rest": 3}, "shares_within_0.3_eV_of_the_conduction_band_bottom_percent": {"Tc 4d": 72, "O 2p": 18, "Sc 3d": 7, "the rest": 3}, "shares_of_the_highest_filled_state_percent": {"Tc 4d": 54, "O 2p": 42, "Sc 3d": 1, "the rest": 2}, "shares_of_the_lowest_empty_state_percent": {"Tc 4d": 64, "O 2p": 18, "Sc 3d": 14, "the rest": 4}}, "ground_state": {"method": "r²SCAN", "program": "our DFT code", "energy_above_hull_meV_per_atom": 37, "magnetic_order": "antiferromagnetic"}, "notes_on_the_results": {"notes": ["The remaining notes are on the crystal's structure and ground state.", "Without a U, the gap in r²SCAN of a compound with moments on an open d shell can be several times too narrow."]}, "run_times": {"this_property": ["Our DFT code, r²SCAN single point with density of states (22 atoms, 108 k-points, 720-point k-mesh for the density of states, spin-polarised): 72 s on 16 vCPUs (Intel Xeon)."]}}